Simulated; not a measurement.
{"film": "amorphous In₂O₃ (in cells of 150 atoms)", "defect": "a proton", "series": "Protons in whole cells of amorphous oxides, from film to film", "method": "Plane-wave PAW DFT in our DFT code, at the one k-point (¼, ¼, ¼) and at the film's own fixed lattice. r²SCAN found the structures, with the middle of a smooth cutoff at 330 eV in the searches and then at 540 eV. HSE06, DD-PBE0 and HISS are single points at those structures, at 510 eV. DD-PBE0 has 1/ε∞ = 0.238 of exact exchange, by the film's calculated ε∞, and HISS is a double range-separated hybrid. An even number of electrons was relaxed without spin, and then tested for a lower magnetic state in r²SCAN, but not in the hybrids. \"HSE06, relaxed\" has each structure converged again in HSE06. The search alone was at the k-point (½, ½, ½). A site is named by the metals about its O in the perfect film. The proton was relaxed from three starts on every O, and from more on the lower ones, with no anneal of the film. The hydride was relaxed in holes throughout the cell, and again about the lowest. A minimum or a hop wasn't kept if its atoms that move over 0.5 Å are 20 or more, and form a chain across the cell, and so join their own images. A glass can relax for good when it's disturbed. So at low or limiting minima the defect was undone and the film relaxed, and any gain of over 0.05 eV was added back there, and at each minimum that is nearer to that film than to the first. That test can miss a gain, so a low site may still owe some of its depth to one. It can also find a gain that a form hadn't taken, which puts that form too high. At −1, H was also searched throughout the cell as a hydroxyl beside two electrons that metals trap, mostly by drawing two metals together as the O between them made way, or by making room for a lone pair on any Sn, Sb or Ge. That search was at (¼, ¼, ¼), and passed over any form whose undoing left the glass itself lower. Each such form has its own correction for images. It had no hops, so how fast it arises is unknown. Hops between those minima were then tried in rounds, the likeliest to carry the flow first, by nudged elastic bands or from guessed saddles, and each saddle was converged and relaxed down both sides. It gets the lesser of their gains, and lies no lower than either. A converged elastic band also joins its own ends, at its top, and a low one that failed to was run longer, with twice the images. A band can step over a narrow saddle or a gain, or pass through a minimum or a hop that spans the cell, and so may join its ends too low. The search paired only minima whose O lie within 3.5 Å in the perfect film, and tried at most two hops between two O. But the film can shift two O together, so a last stage also allowed pairs whose O lie further apart, and any hop that was guessed to be low. It tried those that were likely to lower the way across, in up to six rounds. The long-range barrier is the top of the lowest way that was found from a site to its own periodic image, over the cell's lowest site, without the zero-point energy. The diffusivity D is that of one defect in equilibrium on the whole periodic network, as the mean of three axes. The search aims at the lowest way in any direction, so D is often that of one channel, which repeats from cell to cell. Rates are from harmonic transition-state theory with quantum modes and no thermal expansion, times Skodje and Truhlar's tunnelling factor for a parabolic barrier. A prefactor is one saddle's rate divided by exp(−barrier/kT), so it includes the zero-point energy, which the barrier leaves out. Every method's rate has r²SCAN's prefactor, in which any other mode within 15 cm⁻¹ of zero counts as 15. The modes are the whole cell's, at the search's settings. A site's share of the time includes its vibrations' free energy, and a rate from the lowest site counts only for that site's share. Only the sites and saddles that matter most were converged at 540 eV, and have their own hybrids and modes. The rest keep the search's energies, moved as those moved on average, though a hybrid can reorder them by a few tenths of an eV. A linear fit of ours, of the hybrids' energies to interatomic distances, then picked any further minima of charge +1 that a hybrid might put under the lowest, and up to three of those were converged too. One was passed over if it lay in another relaxed film, or if its own or a neighbour's undoing showed a gain in r²SCAN, or by that fit one of over half its depth in a hybrid. No value is the fit's. It also picked saddles to converge, where their assumed heights made a hybrid's way across seem too low or too high. A step's free energy is never taken as lower than that of either end. Where unconverged minima more than halved D in that way, the weightiest were converged too. A missed hop would make D too low, and a missed deeper site too high. A real film also has rarer and deeper sites than one cell, and other defects that trap, so fewer defects should move more slowly there. A formation energy has the Fermi level at the same method's conduction edge, with the atoms at rest, counts O from ½O₂ and H from ½H₂, and has Kumagai and Oba's correction for a charge's images, as the mean over the cell's converged structures at that charge. The level is the Fermi level at which the lowest forms that were found at the two charges tie, wherever they lie in the cell. It's counted from that edge, so one in the gap is negative. D at the edge is for the Fermi level at the conduction edge, if the proton freely becomes the cell's lowest hydride or, where that was searched, its lowest hydroxyl beside two trapped electrons, which are assumed not to move. It counts H's own three modes in each. A hydride can in fact hop, which may raise it by several decades where the (+1/−1) level is in the gap, while a lower form at −1 would lower it. A metal counts as bonded to O and to H within 2.65 and 2.45 Å for In. A bond to O is broken or made if it passes that by 0.15 Å on both sides.", "film's_making": "The film is modelled by 6 cubic and periodic cells of 150 atoms, with no surface and no hydrogen of their own. They're fully oxidised (In at +3), so no cation dopes them, and they have no carriers. A learned potential cooled each from a melt, at 30 K/ps from 1,900 to 700 K, at no pressure. 6 more of this film's cells were dropped for beginning to crystallise. r²SCAN relaxed the cells to zero pressure, though a cube keeps a shear stress, mostly of 1 to 2 GPa, and aged them: it put a vacancy (neutral, and +2) or a proton at each O, or a hydride beside each metal atom, relaxed, undid that and relaxed again, and kept forms that were over 0.04 eV lower with no O–O or metal–metal bond. A wider search can still find lower ones. A sputtered or ALD film isn't made so, and its structure may differ.", "known_errors": "The following tests are of the same methods in amorphous In–Ga–Zn oxides, and not in this film. In six cells of different compositions, r²SCAN's search went on with more starts at every O and about 70% more hops, but within its limits on which minima it pairs. That moved the barrier by at most 0.04 eV (3%), and D at 300 °C by at most 0.4 of a decade. An anneal by a learned potential, of 32 ps at up to 900 K, then led to a deeper site in two, by 0.12 and 0.18 eV (9 and 15% of the barrier, and about a decade in D), or in all six, by up to 0.5, if changes that span the cell count. In 14 cells the lowest site and the two weightiest saddles were converged again in a cell eight times as large, in r²SCAN at the lower cutoff and with no new search. The heights of 27 saddles moved by 0.12 eV (root mean square; 9% of the mean barrier), and by up to 0.3, while 1 didn't converge. None of those cells was of lowered density. Some of a site's depth in a hybrid may be a gain of the film's that r²SCAN lacks. The remaining tests were of single hops in such films. At the full cutoff and with opposite finite differences, 12 hops' r²SCAN prefactors moved by 0.08 of a decade (root mean square; 20%), but the harmonic approximation itself wasn't tested. At the same structures, 31 r²SCAN barriers differed in VASP by 0.05 eV (root mean square; 6%). Against the RPA at the same structures, 36 barriers of defects with H were on average 12% lower in r²SCAN, and 7 to 8% in HSE06 and DD-PBE0, while HISS's scattered by 12%. For 24 of bare vacancies, the root mean square difference was 5% in HSE06 and DD-PBE0, 10% in r²SCAN and 14% in HISS.", "lab_check": "Nothing that this method gives for defects in this film has been checked against measurements. Against six measured amorphous oxides with Sn or Mg, HSE06's gaps were on average 31% too narrow, and HISS's and DD-PBE0's 12 and 15% off (root mean squares). What follows is of the same method in oxides of In, Ga and Zn alone. For H⁺ in crystalline In₂O₃, HSE06's diffusivity at 450 °C was 6 times the measured one, within our bar of 30 times, but its activation energy was 44% (0.21 eV) too high, which misses our bar of 25%. In amorphous InGaZnO₄, HSE06's diffusivity (a geometric mean of eight cells) was off from four measured ones by a factor of 12 (from the logarithms' root mean square), within the bar of 30, being about 12 times too low at 100 °C and 19 times too high at 400. Its activation energy was 54% (0.44 eV) over the slope through those four, which misses the bar of 25%, and the other methods' were 46 to 68% over. The search was widened after the first comparison, in which HSE06 had a factor of 14 and 61%. The four are from one study, by way of a later paper's figure, of films rich in H whose ratio we took to be 1:1:1, and don't lie on one line: deuterium's slope up to 200 °C is 0.89 eV, and H's from 300 °C is 1.29. In crystalline ZnO, where we set no bar as measured slopes disagree, HSE06's diffusivity at 300 °C was about 85 times two measured ones, which traps may lower. Models of films' anneals and transistors' drift that were built on like calculations have missed their tests against measurements.", "cell": {"name": "cell 5", "atoms": "In60 O90", "side_Å": 12.49, "film's_density_g/cm³": 7.01, "defects_per_cm³": "5e+20"}, "search": "408 relaxations and 404 tried hops (2 of them in the last stage) gave 270 minima and 308 saddles that were kept. Of those, 6 sites and 14 tops were converged at 540 eV and kept, which in r²SCAN at 300 °C have 93% of the defect's time and 58% of the resistance. The main ones are given.", "lowest_sites": [{"site": "O 132 (In3)", "hydrogen": [{"nearest_O_Å": 0.968, "next_O_Å": 2.17, "between_those_O_Å": 2.81, "nearest_O's_metals": "In at 2.15 Å (5 O), In at 2.21 Å (6 O)", "Bader_charge_e": 0.58}], "film's_change": {"furthest_move": "In by 0.70 Å", "move_over_0.5_Å": "1 In", "bonds_broken": "1 In–O", "bonds_made": "1 In–O"}, "over_the_lowest_eV": {"r²SCAN": 0.0, "HSE06": 0.0, "DD-PBE0": 0.0, "HISS": 0.0, "HSE06, relaxed": 0.0}, "share_of_the_defect's_time_in_r²SCAN": {"100 °C": "86%", "400 °C": "35%"}}, {"site": "O 132 (In3)", "hydrogen": [{"nearest_O_Å": 0.97, "next_O_Å": 2.19, "between_those_O_Å": 2.73, "nearest_O's_metals": "In at 2.17 Å (6 O), In at 2.25 Å (6 O), In at 2.50 Å (6 O)", "Bader_charge_e": 0.58}], "film's_change": {"furthest_move": "In by 0.75 Å", "move_over_0.5_Å": "2 In and 2 O", "bonds_broken": "2 In–O", "bonds_made": "3 In–O"}, "over_the_lowest_eV": {"r²SCAN": 0.08, "HSE06": 0.08, "DD-PBE0": 0.08, "HISS": 0.08, "HSE06, relaxed": 0.08}, "share_of_the_defect's_time_in_r²SCAN": {"100 °C": "6%", "400 °C": "9%"}}], "lowest_way_across_in_r²SCAN": {"steps": 18, "sites": "O 101 (In4), O 70 (In4), O 104 (In3), O 74 (In3), O 132 (In3), O 115 (In4), O 143 (In3), O 76 (In3), O 121 (In3), O 77 (In4), O 101 (In4)"}, "limiting_steps": [{"step": "the proton moves to another O", "top": "a saddle", "sites": ["In3", "In4"], "H_moves_Å": 2.78, "film's_change": {"furthest_move": "In by 0.41 Å"}, "hydrogen": [{"nearest_O_Å": 1.154, "next_O_Å": 1.32, "between_those_O_Å": 2.41, "nearest_O's_metals": "In at 2.17 Å (6 O), In at 2.22 Å (6 O), In at 2.23 Å (6 O)", "Bader_charge_e": 0.58}], "atoms_within_3.5_Å_of_the_moving_H_xyz": "H 0.00 0.00 0.00; O -0.36 -0.91 0.61; O 0.13 1.29 -0.25; In -1.39 0.93 1.32; In 1.71 -0.71 1.43; In -1.70 -1.47 -1.00; O -0.47 -0.24 -2.40; O 1.86 -1.78 -0.62; O 0.37 0.82 2.59; O -2.87 0.25 -0.05; In -0.85 1.95 -2.12; In 2.14 2.01 -0.63; In 1.58 -0.81 -2.52; O 2.74 1.12 1.24", "imaginary_wavenumber_cm⁻¹": 729, "over_the_lowest_site_eV": {"r²SCAN": 1.27, "HSE06": 1.14, "DD-PBE0": 1.15, "HISS": 1.07, "HSE06, relaxed": 1.12}, "prefactor_from_r²SCAN's_lowest_site_THz": {"100 °C": 170.0, "200 °C": 97.0, "300 °C": 67.0, "400 °C": 52.0}, "share_of_the_network's_resistance_in_r²SCAN": {"100 °C": "26%", "400 °C": "12%"}}, {"step": "the proton turns on its O", "top": "a saddle", "sites": ["In4"], "H_moves_Å": 2.16, "film's_change": {"furthest_move": "O by 1.04 Å", "move_over_0.5_Å": "1 O and 1 In", "bonds_broken": "2 In–O", "bonds_made": "1 In–O"}, "hydrogen": [{"nearest_O_Å": 0.986, "next_O_Å": 1.83, "between_those_O_Å": 2.71, "nearest_O's_metals": "In at 2.15 Å (6 O), In at 2.15 Å (5 O), In at 2.54 Å (6 O)", "Bader_charge_e": 0.59}], "atoms_within_3.5_Å_of_the_moving_H_xyz": "H 0.00 0.00 0.00; O -0.09 -0.43 -0.88; O -0.51 1.39 1.08; In -2.18 0.77 -0.10; In 2.05 -0.44 -1.11; O 1.97 -0.62 1.24; O 1.89 1.61 -0.69; In -1.04 -2.35 -0.75; In 1.58 1.56 1.53; O 0.00 -2.81 0.98; O -2.62 -1.04 -1.24; O -2.68 -0.52 1.54; In 0.82 -1.85 2.71", "imaginary_wavenumber_cm⁻¹": 65, "over_the_lowest_site_eV": {"r²SCAN": 1.2, "HSE06": 1.12, "DD-PBE0": 1.13, "HISS": 1.08, "HSE06, relaxed": 1.12}, "prefactor_from_r²SCAN's_lowest_site_THz": {"100 °C": 9.8, "200 °C": 10.0, "300 °C": 11.0, "400 °C": 11.0}, "share_of_the_network's_resistance_in_r²SCAN": {"100 °C": "21%", "400 °C": "9%"}}, {"step": "the proton turns on its O", "top": "a saddle", "sites": ["In3"], "H_moves_Å": 2.11, "film's_change": {"furthest_move": "O by 0.24 Å"}, "hydrogen": [{"nearest_O_Å": 0.954, "next_O_Å": 2.35, "between_those_O_Å": 2.97, "nearest_O's_metals": "In at 2.10 Å (6 O), In at 2.14 Å (6 O)", "Bader_charge_e": 0.53}], "atoms_within_3.5_Å_of_the_moving_H_xyz": "H 0.00 0.00 0.00; O -0.78 -0.21 0.50; In 1.50 0.87 -1.46; O 1.11 2.06 0.19; O 0.85 -1.47 -1.70; In -0.51 0.38 2.50; In -2.70 0.59 -0.01; In -1.13 -2.16 -1.71; O -1.78 2.14 -1.17; O 2.97 -0.34 -0.51; O 0.80 -2.76 1.18; O -2.39 -0.52 -1.95; O 1.70 0.42 2.63; O 0.29 0.92 -3.21; O -2.14 -2.75 -0.05; In 2.18 -2.68 -0.45", "imaginary_wavenumber_cm⁻¹": 565, "over_the_lowest_site_eV": {"r²SCAN": 1.23, "HSE06": 1.19, "DD-PBE0": 1.19, "HISS": 1.21, "HSE06, relaxed": 1.17}, "prefactor_from_r²SCAN's_lowest_site_THz": {"100 °C": 63.0, "200 °C": 61.0, "300 °C": 60.0, "400 °C": 60.0}, "share_of_the_network's_resistance_in_r²SCAN": {"100 °C": "7%", "400 °C": "5%"}}, {"step": "the proton turns on its O", "top": "a saddle", "sites": ["In4"], "H_moves_Å": 2.08, "film's_change": {"furthest_move": "In by 0.32 Å"}, "hydrogen": [{"nearest_O_Å": 0.974, "next_O_Å": 2.16, "between_those_O_Å": 3.13, "nearest_O's_metals": "In at 2.19 Å (5 O), In at 2.24 Å (6 O), In at 2.51 Å (5 O)", "Bader_charge_e": 0.57}], "atoms_within_3.5_Å_of_the_moving_H_xyz": "H 0.00 0.00 0.00; O 0.95 0.23 0.01; O -2.10 -0.47 -0.21; In -0.48 -1.59 -1.77; In 1.08 0.56 2.17; In 0.46 1.58 -2.05; O 0.04 -1.37 2.34; In -1.89 -0.63 1.83; O -0.13 2.67 -0.46; O -0.82 0.21 -2.81; O 0.54 -2.89 -0.52; O -0.95 1.04 2.72; In 3.01 -0.07 -0.80; O 2.23 0.56 -2.62", "imaginary_wavenumber_cm⁻¹": 191, "over_the_lowest_site_eV": {"r²SCAN": 1.34, "HSE06": 1.27, "DD-PBE0": 1.28, "HISS": 1.23, "HSE06, relaxed": 1.27}, "prefactor_from_r²SCAN's_lowest_site_THz": {"100 °C": 84.0, "200 °C": 86.0, "300 °C": 88.0, "400 °C": 88.0}, "share_of_the_network's_resistance_in_r²SCAN": {"100 °C": "3%", "400 °C": "6%"}, "sets_the_barrier_in": ["HSE06", "HISS"]}, {"step": "the proton turns on its O", "top": "a saddle", "sites": ["In3"], "H_moves_Å": 2.46, "film's_change": {"furthest_move": "O by 0.54 Å", "move_over_0.5_Å": "1 O"}, "hydrogen": [{"nearest_O_Å": 0.965, "next_O_Å": 2.3, "between_those_O_Å": 2.96, "nearest_O's_metals": "In at 2.26 Å (6 O), In at 2.26 Å (6 O), In at 2.31 Å (6 O)", "Bader_charge_e": 0.53}], "atoms_within_3.5_Å_of_the_moving_H_xyz": "H 0.00 0.00 0.00; O 0.54 0.28 0.75; In -1.50 -0.54 1.47; O -2.26 0.37 -0.24; In 2.15 0.29 -0.83; O 0.63 1.27 -2.02; In -1.41 0.79 -2.07; O -0.96 -2.40 0.50; O 1.75 -1.98 -0.69; In -0.29 -2.73 -1.47; In 1.83 -0.35 2.50; O -1.31 -1.22 -2.57; O -0.76 3.10 -0.06; O -1.54 1.31 2.47; O 3.09 0.53 1.05; O -0.37 -1.26 3.17", "imaginary_wavenumber_cm⁻¹": 606, "over_the_lowest_site_eV": {"r²SCAN": 1.23, "HSE06": 1.28, "DD-PBE0": 1.27, "HISS": 1.34, "HSE06, relaxed": 1.27}, "prefactor_from_r²SCAN's_lowest_site_THz": {"100 °C": 230.0, "200 °C": 210.0, "300 °C": 190.0, "400 °C": 190.0}, "share_of_the_network's_resistance_in_r²SCAN": {"100 °C": "3%", "400 °C": "5%"}, "sets_the_barrier_in": ["DD-PBE0", "HSE06, relaxed"]}, {"step": "the proton moves to another O", "top": "a saddle", "sites": ["In4", "In4"], "H_moves_Å": 1.19, "film's_change": {"furthest_move": "O by 0.84 Å", "move_over_0.5_Å": "1 O", "bonds_broken": "1 In–O"}, "hydrogen": [{"nearest_O_Å": 1.225, "next_O_Å": 1.24, "between_those_O_Å": 2.44, "nearest_O's_metals": "In at 2.13 Å (5 O), In at 2.15 Å (5 O), In at 2.16 Å (5 O)", "Bader_charge_e": 0.6}], "atoms_within_3.5_Å_of_the_moving_H_xyz": "H 0.00 0.00 0.00; O -0.71 0.10 -0.99; O 0.90 0.07 0.84; In 1.26 0.38 -1.80; O -0.83 -2.20 0.59; In -0.10 -1.20 2.36; O 1.68 -1.67 -1.21; In 0.72 2.33 1.08; In -1.78 -1.73 -1.19; O 1.01 2.34 -1.15; In -2.43 1.38 -0.68; O -1.33 2.48 0.69; In 3.03 -0.51 0.55; O -1.31 0.57 3.10", "imaginary_wavenumber_cm⁻¹": 968, "over_the_lowest_site_eV": {"r²SCAN": 1.25, "HSE06": 1.25, "DD-PBE0": 1.25, "HISS": 1.31, "HSE06, relaxed": 1.24}, "prefactor_from_r²SCAN's_lowest_site_THz": {"100 °C": 970.0, "200 °C": 420.0, "300 °C": 250.0, "400 °C": 170.0}, "share_of_the_network's_resistance_in_r²SCAN": {"100 °C": "1%", "400 °C": "1%"}, "sets_the_barrier_in": ["r²SCAN"]}], "long-range_barrier_eV": {"r²SCAN": 1.25, "HSE06": 1.27, "DD-PBE0": 1.27, "HISS": 1.23, "HSE06, relaxed": 1.27}, "its_range_across_methods": {"eV": 0.04, "percent_of_their_mean": 4}, "that_barrier_plus_the_lowest_site's_formation_energy_eV": {"r²SCAN": -0.41, "HSE06": -0.28, "DD-PBE0": -0.03, "HISS": 0.02, "HSE06, relaxed": -0.24}, "level_(+1/−1)_between_the_lowest_forms,_with_H⁻_alone_at_−1,_from_the_conduction_edge_eV": {"r²SCAN": 1.68, "HSE06": 1.56, "DD-PBE0": 1.31, "HISS": 1.15, "HSE06, relaxed": 1.52}, "that_level_with_the_lower_of_H⁻_and_a_hydroxyl_beside_two_trapped_electrons_eV": {"r²SCAN": 1.58, "HSE06": 1.38, "DD-PBE0": 1.12, "HISS": 0.99, "HSE06, relaxed": 1.33}, "methods_agree_on_that_one's_sign": true, "note_on_it": "In r²SCAN it rests on a shallow trap, whose electrons the band may take in a larger cell.", "diffusivity": {"100 °C": {"log10_of_D_in_cm²/s": {"r²SCAN": -17.0, "HSE06": -16.7, "DD-PBE0": -16.7, "HISS": -16.9, "HSE06, relaxed": -16.6}, "range_in_decades": 0.4, "log10_of_D_at_the_edge": "the same", "proton's_over_deuteron's_in_r²SCAN": 2.2}, "200 °C": {"log10_of_D_in_cm²/s": {"r²SCAN": -13.6, "HSE06": -13.2, "DD-PBE0": -13.3, "HISS": -13.4, "HSE06, relaxed": -13.2}, "range_in_decades": 0.5, "log10_of_D_at_the_edge": "the same", "proton's_over_deuteron's_in_r²SCAN": 1.9}, "300 °C": {"log10_of_D_in_cm²/s": {"r²SCAN": -11.5, "HSE06": -11.0, "DD-PBE0": -11.1, "HISS": -11.1, "HSE06, relaxed": -11.0}, "range_in_decades": 0.5, "log10_of_D_at_the_edge": "the same", "proton's_over_deuteron's_in_r²SCAN": 1.7}, "400 °C": {"log10_of_D_in_cm²/s": {"r²SCAN": -10.0, "HSE06": -9.5, "DD-PBE0": -9.6, "HISS": -9.6, "HSE06, relaxed": -9.5}, "range_in_decades": 0.4, "log10_of_D_at_the_edge": "the same", "proton's_over_deuteron's_in_r²SCAN": 1.6}}, "Arrhenius_fit_of_D": {"activation_energy_eV": {"r²SCAN": 1.18, "HSE06": 1.19, "DD-PBE0": 1.19, "HISS": 1.21, "HSE06, relaxed": 1.18}, "log10_of_D0_in_cm²/s": {"r²SCAN": -1.1, "HSE06": -0.6, "DD-PBE0": -0.7, "HISS": -0.5, "HSE06, relaxed": -0.7}}, "notes": ["The defect was undone at 70 minima of charge +1, and the film gained under 0.05 eV at each.", "At 1 of the converged sites and tops the run in relaxed HSE06 failed or moved away, so the HSE06 single point stands in, plus the others' mean change on relaxing."], "run_times": ["rough r²SCAN relaxations of a search, in our DFT code, 76 runs (150 atoms): 26 to 286 s each on 4 vCPUs (AMD EPYC, Intel Xeon).", "rough r²SCAN searches for saddles, from guesses or nudged elastic bands, with their descents, in our DFT code, 402 runs (151 atoms): 82 to 4,433 s each on 4 vCPUs (AMD EPYC, Intel Xeon).", "r²SCAN relaxation and single point, in our DFT code, 7 runs (151 atoms): 176 to 493 s each on 8 vCPUs (AMD EPYC, Intel Xeon).", "single points in HSE06, DD-PBE0, HISS, with the search for lower states, in our DFT code, 20 runs (151 atoms): 34 to 65 s each on one H100.", "HSE06 relaxation and single point, in our DFT code, 7 runs (151 atoms): 19 to 28 s each on one H100.", "the whole cell's rough r²SCAN force constants, by finite differences, in our DFT code, 19 runs (151 atoms): 97 to 150 s each on one H100.", "r²SCAN saddle search and single point, in our DFT code, 13 runs (151 atoms): 149 to 727 s each on 8 vCPUs (AMD EPYC, Intel Xeon).", "HSE06 saddle search and single point, in our DFT code, 12 runs (151 atoms): 25 to 59 s each on one H100.", "the molecule H₂ in each method, in our DFT code (2 atoms): 105 s on 8 vCPUs (AMD EPYC)."]}